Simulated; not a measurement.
{"formula": "CsPbAlTe3", "space_group": "Cmcm", "property": "electric field gradients and quadrupole couplings", "method": {"name": "r²SCAN+rVV10", "program": "dft", "known_error": "In our tests on 74 crystals, 83 quadrupole couplings of various elements lay typically 10% from the measured ones, and within 25% four times in five, though small ones can be far off."}, "notes": ["The gradients are for atoms at rest. Vzz is the tensor's principal value of largest size. A coupling is the size of eQVzz/h, for the isotope's tabulated quadrupole moment Q (Stone, IAEA, INDC(NDS)-0833, 2021). A site's number counts its element's sites in the structure's order.", "Spin–orbit coupling is left out, which can move the gradients at and beside Pb and Te. In our tests it moved some heavy elements' by next to nothing, and Bi's in Bi₂Se₃ by over half.", "We haven't compared a gradient at Pb with measurement, so the known error doesn't cover it.", "The remaining notes are on the crystal's structure and ground state.", "Without spin–orbit coupling, the gap in r²SCAN+rVV10 of a compound of Pb, Bi or Po can be far wider than the real one, as it is in PbTe and Bi₂Te₃.", "With spin–orbit coupling a gap in r²SCAN+rVV10 is usually too narrow, so it needn't be nearer the real one than the gap without."], "structure": {"cell": {"a": 4.449, "b": 16.846, "c": 12.269}, "sites": [["Cs", "4c", 0, 0.2655, 0.25], ["Pb", "4a", 0, 0, 0], ["Al", "4c", 0, 0.5507, 0.25], ["Te", "4c", 0, 0.9522, 0.25], ["Te", "8f", 0, 0.3697, 0.5696]], "relaxed_in": "r²SCAN+rVV10", "starting_structure": "a calculated one from the Open Quantum Materials Database"}, "values": {"sites": {"Cs": {"Vzz_1e21_V_per_m2": 3.21, "asymmetry": 0.45, "isotope": "133Cs", "quadrupole_coupling_size_MHz": 0.266, "highest_NQR_line_MHz": 0.056}, "Pb": {"Vzz_1e21_V_per_m2": 9.15, "asymmetry": 0.08}, "Al": {"Vzz_1e21_V_per_m2": -2.42, "asymmetry": 0.36, "Vzz_axis": "along c", "isotope": "27Al", "quadrupole_coupling_size_MHz": 8.57, "highest_NQR_line_MHz": 2.51}, "Te1": {"Vzz_1e21_V_per_m2": 16.6, "asymmetry": 0.53}, "Te2": {"Vzz_1e21_V_per_m2": 19.7, "asymmetry": 0.43}}}, "ground_state": {"method": "r²SCAN+rVV10", "program": "dft", "energy_above_hull_meV_per_atom": 36, "magnetic_order": "none"}, "notes_on_the_results": {"notes": ["By Löwdin's projections, Al's p orbital along the axis of Vzz holds 0.64 electrons, and the two across it 0.58 each on average. These counts move charge from anions to cations, so they compare only between sites with like neighbours, and to about 0.03 electron. In our tests an imbalance of under 0.2 electron followed the gradient poorly."]}, "run_times": {"this_property": ["r²SCAN+rVV10 single point with electric field gradients (12 atoms, 96 k-points): 34 s on 4 vCPUs (Intel Xeon).", "r²SCAN+rVV10 single point (12 atoms, 96 k-points): 64 s on 4 vCPUs (Intel Xeon).", "Together these used 6.5 vCPU-minutes."]}}